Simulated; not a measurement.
{"formula": "K3In2I5", "space_group": "C2/m", "property": "band gap", "method": {"name": "HSE06, without phonons or spin–orbit coupling, but for the values that name the coupling", "program": "dft", "known_error": "In our tests on 31 oxides and halides of Zn, Cd, Ga, In, Ge, Sn or Sb, HSE06's gap was nearly always narrower than the measured one, by 0.55 eV on average."}, "notes": ["The change that spin–orbit coupling makes to the gap is from HSE06 made self-consistent with it.", "Coordinates of k are in the reciprocal axes of the conventional cell."], "structure": {"cell": {"a": 16.338, "b": 4.923, "c": 12.097, "beta": 119.47}, "sites": [["K", "2a", 0, 0, 0], ["K", "4i", 0.1995, 0, 0.7985], ["In", "4i", 0.4002, 0, 0.5984], ["I", "2c", 0, 0, 0.5], ["I", "4i", 0.1994, 0, 0.3007], ["I", "4i", 0.4004, 0, 0.101]], "relaxed_in": "r²SCAN+rVV10", "starting_structure": "a calculated one from the Alexandria database"}, "values": {"band_gap_eV": 2.98, "gap_type": "indirect", "valence_top_at": "zone-boundary point k = (1, 0, 0)", "conduction_bottom_at": "zone-boundary point k = (1, 0, −0.5)", "least_direct_gap_eV": 3.03, "least_direct_gap_at": "zone-boundary point k = (1, 0, 0)", "band_gap_with_spin_orbit_eV": 2.89, "least_direct_gap_with_spin_orbit_eV": 2.94}, "ground_state": {"method": "r²SCAN+rVV10", "program": "dft", "energy_above_hull_meV_per_atom": 31, "band_gap_eV": 2.59, "band_gap_with_spin_orbit_eV": 2.51, "magnetic_order": "none"}, "notes_on_the_results": {"notes": ["At their nearest, the two edges' k-points lie 0.30 Å⁻¹ apart."]}, "run_times": {"this_property": ["HSE06 single point with band energies, 2 runs (10 atoms): 12 s (10 k-points, bands at 1 k-point) and 24 s (24 k-points, bands at 3 k-points) on 16 vCPUs (AMD EPYC).", "HSE06+SOC single point with band energies (10 atoms, 10 k-points, bands at 1 k-point): 2.1 min on 32 vCPUs (Intel Xeon).", "Together these used 78 vCPU-minutes."]}}